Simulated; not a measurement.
{"material": "amorphous SiO₂/largely crystalline HfO₂ with an oxide layer of 50% Mg and 50% Sm", "family": "dipole layers between amorphous silica and largely crystalline hafnia", "design": {"dopant": "Mg", "codopant": "Sm", "share": 50}, "added_cations_1e14_per_cm2": {"Mg": 3.63, "Sm": 3.63}, "method": "Learned potentials made this structure. NEP89 quenched the two films, and PET-MAD relaxed them, and then, with every mass set to 25 u, melted the middle of the stack at 5000 K, held it at 3200 K for 4.5 ps, cooled it to 1400 K in 9 ps and then to 100 K, and relaxed it. r²SCAN in our DFT code at 500 eV (PAW, Γ point, dipole correction) then relaxed it for up to 12 steps, towards 0.12 eV/Å. Atoms tagged 0 stayed where the potentials put them, and those tagged 2 moved as one body. The undoped stacks' and crystalline oxides' values were calculated beforehand in our DFT code, with the same PAW files. A threshold shift is the vacuum step of a blank, which is the same stack with a layer of HfO₂, less this stack's. The learned potential is poor for open 4f shells, so it melted Y in place of Sm, and only the DFT relaxation tells the two apart. There Sm is trivalent, with its 4f electrons held in the core, so their levels are left out of the gap.", "check_against_measurements": "This method missed its check: for six elements, differences between mean shifts were 0.32 V off, where 0.25 was allowed and predicting no change gives 0.44. That supports a large change's direction, and not its size. The other quantities are unchecked. No measured shift was compared for Sm.", "limits": "There is no silicon channel, gate metal or fixed charge, and the layer was put at the interface by hand. The potentials have no explicit long-range electrostatics. PET-MAD's energies favour large dipoles more than r²SCAN's do, so it probably exaggerates differences between layers. The slab's free faces can set its gap. The melt's height is fixed by an assumed volume for each oxide, which the added thickness mostly repeats.", "note": "This is one small glass. Its step scatters from glass to glass by 0.6 to 1.2 V, depending on the layer, so only the mean of many is a prediction. A state's shares are as our DFT code divides it among the atoms, and another division would give other shares.", "caution": "Some of these results are doubtful; see the notes after them.", "zero_of_the_shifts": "The blank only adds HfO₂ to HfO₂, which should shift nothing, yet its vacuum step lies 0.26 ± 0.05 V from that of the stack with no layer, for an unknown cause. So the zero of these shifts is unsure by about that much, and those from the blank were mostly more negative than the measured ones.", "threshold_shift_of_all_cells_V": {"mean": -0.436, "standard_error": 0.072, "cells": 128, "mean_from_the_stack_with_no_layer": -0.172}, "r2SCAN": {"vacuum_step_hafnia_less_silica_eV": -0.342, "slab_gap_eV": 4.412, "highest_filled_state_shares": {"O": 0.94, "Si": 0.0, "Hf": 0.06, "Sm": 0.0, "Mg": 0.0}, "lowest_empty_state_shares": {"O": 0.68, "Si": 0.19, "Hf": 0.04, "Sm": 0.07, "Mg": 0.02}, "threshold_shift_V": -0.674, "largest_force_left_eV_per_angstrom": 0.404, "dopants": {"Mg": {"effective_coordination_number": 4.26, "oxygen_bond_angstrom": 1.991, "share_of_its_oxygens_on_Si": 0.53, "share_of_its_oxygens_on_Hf": 0.59}, "Sm": {"effective_coordination_number": 5.61, "oxygen_bond_angstrom": 2.342, "share_of_its_oxygens_on_Si": 0.57, "share_of_its_oxygens_on_Hf": 0.48}}, "Si_O_Si_bridges": 40, "oxygens_on_one_Si": 16, "O_O_bonds": 0}, "structure_from_the_learned_potentials": {"cell_angstrom": [10.5, 10.5, 29.0], "elements": "O Si O O O Si Si Si Si O O Si O O O O Si O O O O O O Si O Si O O O O O Si O O O O Si O O Si O O Si O Si Si O O O Si Si Si Si O Si Si O Si O O O Si Si O O O O O O O O O O Hf O O O Hf Hf Hf O O O Hf O O O O Hf Hf Hf Hf O Hf Hf O O O O O Hf Hf O O O Hf Hf Hf O O O O O O O Hf O O O O O O O Hf O O Hf Hf Hf O O Hf O O O O Hf O O O O O O Hf O O O Sm O Mg Sm O O Sm Mg Mg O O O Sm Mg O", "tags": "100111011111110000011000110101110111101010111000010100011101000001110001222211122121211111112122112221212221222211121112211212122111221122112212111111111111111111", "positions_angstrom": [[4.785, 9.23, 12.621], [4.524, 10.298, 6.047], [1.972, 4.996, 6.593], [3.196, 0.236, 9.681], [2.305, 2.78, 10.291], [2.658, 1.259, 10.775], [3.104, 3.962, 7.164], [8.803, 5.132, 14.197], [5.341, 8.311, 11.408], [0.712, 8.241, 10.737], [8.01, 3.772, 14.652], [9.629, 7.306, 16.103], [3.893, 1.382, 11.884], [7.698, 2.604, 10.354], [4.598, 0.019, 7.685], [3.506, 0.895, 5.384], [0.924, 6.164, 7.059], [7.426, 4.479, 6.44], [9.435, 8.549, 8.757], [10.263, 5.014, 13.589], [6.879, 7.761, 11.441], [1.912, 10.171, 6.989], [0.801, 6.593, 8.628], [9.848, 1.529, 6.392], [8.715, 6.069, 15.539], [7.792, 6.439, 11.461], [3.828, 8.836, 5.823], [8.995, 1.086, 12.363], [4.62, 3.964, 6.496], [3.316, 3.121, 13.663], [2.564, 5.31, 11.421], [10.339, 7.495, 9.624], [3.237, 8.404, 8.342], [2.866, 6.697, 16.161], [2.367, 7.268, 13.385], [9.265, 6.664, 10.67], [2.09, 7.57, 15.11], [7.57, 10.186, 7.641], [5.844, 2.506, 13.17], [2.565, 8.672, 6.867], [1.524, 0.493, 11.596], [9.697, 3.078, 6.798], [4.425, 2.848, 12.49], [4.346, 7.032, 11.456], [3.514, 6.198, 12.565], [2.15, 1.126, 6.267], [9.974, 0.565, 7.705], [9.91, 5.659, 6.675], [6.497, 2.114, 7.028], [3.152, 4.202, 10.282], [7.138, 0.727, 6.457], [7.959, 1.152, 11.086], [8.919, 4.444, 7.146], [8.658, 4.427, 8.765], [4.135, 9.626, 8.97], [7.364, 4.039, 9.673], [5.218, 8.991, 9.938], [3.576, 2.252, 15.049], [6.092, 4.233, 8.643], [8.941, 8.737, 15.661], [2.488, 2.455, 7.163], [8.942, 10.105, 8.523], [6.124, 3.7, 7.099], [1.508, 7.546, 6.385], [8.492, 1.073, 5.612], [7.113, 5.154, 10.802], [8.926, 0.218, 10.035], [8.103, 6.106, 13.017], [3.309, 4.565, 8.629], [6.03, 0.002, 5.511], [0.724, 1.404, 5.534], [4.507, 3.796, 11.161], [3.647, 2.84, 21.798], [5.397, 3.956, 22.079], [0.15, 5.367, 21.597], [5.39, 5.327, 23.548], [1.874, 6.637, 19.194], [7.34, 0.226, 19.494], [6.983, 5.46, 19.351], [7.15, 1.374, 23.189], [7.147, 0.117, 21.607], [8.87, 1.501, 19.228], [1.896, 0.077, 23.561], [5.341, 2.926, 18.097], [7.144, 8.091, 21.79], [5.457, 9.464, 20.021], [1.888, 9.44, 19.996], [9.508, 1.119, 15.774], [0.907, 0.418, 16.144], [3.737, 0.264, 19.492], [0.144, 5.561, 19.062], [2.013, 2.823, 18.283], [3.635, 5.367, 21.598], [6.745, 2.314, 15.052], [8.9, 3.955, 22.082], [8.893, 5.33, 23.549], [1.95, 1.436, 19.764], [5.329, 4.228, 19.918], [8.902, 0.078, 23.559], [5.397, 0.078, 23.562], [5.394, 9.208, 22.089], [3.463, 5.441, 19.507], [3.644, 0.116, 21.605], [3.762, 9.325, 18.096], [0.149, 2.84, 21.8], [3.64, 6.618, 23.183], [1.897, 3.958, 22.086], [0.227, 0.157, 19.434], [0.148, 0.118, 21.601], [0.143, 8.092, 21.793], [5.401, 2.52, 23.608], [1.889, 7.771, 23.612], [7.161, 7.307, 19.036], [4.677, 6.565, 18.49], [3.715, 1.671, 17.987], [3.648, 1.371, 23.189], [8.828, 4.638, 19.568], [0.394, 4.155, 17.731], [9.618, 8.88, 12.841], [1.9, 2.52, 23.616], [5.395, 7.768, 23.611], [5.827, 7.777, 16.265], [4.868, 3.024, 15.782], [7.142, 6.621, 23.178], [0.47, 1.582, 17.801], [7.14, 5.366, 21.593], [5.589, 8.346, 18.226], [8.895, 9.208, 22.085], [0.149, 1.369, 23.189], [0.696, 9.612, 17.657], [6.443, 4.672, 17.569], [9.203, 10.415, 14.047], [7.151, 2.841, 21.795], [8.89, 7.77, 23.61], [6.893, 9.874, 17.752], [1.823, 4.144, 19.905], [1.893, 9.208, 22.086], [3.642, 8.091, 21.799], [5.682, 1.5, 19.499], [3.582, 4.211, 17.878], [1.894, 5.328, 23.559], [8.898, 2.521, 23.616], [9.005, 9.541, 19.978], [0.143, 6.622, 23.182], [6.985, 2.159, 17.018], [6.635, 0.385, 11.372], [0.699, 0.166, 14.132], [9.129, 2.725, 17.491], [2.216, 2.085, 15.926], [5.707, 0.395, 13.014], [4.853, 5.83, 16.113], [2.325, 9.152, 15.306], [0.472, 7.287, 15.088], [2.758, 10.07, 13.338], [10.372, 10.006, 11.361], [2.073, 8.349, 18.304], [10.037, 6.908, 17.628], [4.137, 0.805, 14.54], [7.109, 0.331, 14.545], [0.134, 6.964, 12.674], [7.069, 9.267, 15.928], [4.366, 5.643, 13.781]]}, "structure_after_r2SCAN": {"cell_angstrom": [10.5, 10.5, 29.0], "elements": "O Si O O O Si Si Si Si O O Si O O O O Si O O O O O O Si O Si O O O O O Si O O O O Si O O Si O O Si O Si Si O O O Si Si Si Si O Si Si O Si O O O Si Si O O O O O O O O O O Hf O O O Hf Hf Hf O O O Hf O O O O Hf Hf Hf Hf O Hf Hf O O O O O Hf Hf O O O Hf Hf Hf O O O O O O O Hf O O O O O O O Hf O O Hf Hf Hf O O Hf O O O O Hf O O O O O O Hf O O O Sm O Mg Sm O O Sm Mg Mg O O O Sm Mg O", "tags": "100111011111110000011000110101110111101010111000010100011101000001110001222211122121211111112122112221212221222211121112211212122111221122112212111111111111111111", "positions_angstrom": [[4.89, 9.276, 12.58], [4.524, 10.298, 6.047], [1.972, 4.996, 6.593], [3.208, 0.207, 9.728], [2.439, 2.762, 10.311], [2.805, 1.267, 10.856], [3.104, 3.962, 7.164], [8.874, 5.34, 14.222], [5.421, 8.411, 11.323], [0.818, 8.302, 10.599], [7.914, 4.153, 14.741], [9.837, 7.63, 15.931], [4.103, 1.439, 11.874], [7.675, 2.605, 10.298], [4.598, 0.019, 7.685], [3.506, 0.895, 5.384], [0.924, 6.164, 7.059], [7.426, 4.479, 6.44], [9.435, 8.549, 8.757], [10.297, 5.025, 13.609], [6.938, 7.804, 11.359], [1.912, 10.171, 6.989], [0.801, 6.593, 8.628], [9.848, 1.529, 6.392], [8.902, 6.315, 15.571], [7.854, 6.501, 11.435], [3.828, 8.836, 5.823], [9.12, 1.238, 12.252], [4.62, 3.964, 6.496], [3.55, 3.332, 13.52], [2.71, 5.31, 11.326], [10.372, 7.527, 9.585], [3.237, 8.404, 8.342], [2.992, 6.201, 15.708], [2.524, 7.189, 13.212], [9.314, 6.695, 10.616], [2.28, 7.357, 14.931], [7.57, 10.186, 7.641], [6.071, 2.547, 13.14], [2.565, 8.672, 6.867], [1.663, 0.553, 11.71], [9.697, 3.078, 6.798], [4.679, 2.929, 12.421], [4.366, 7.178, 11.203], [3.691, 6.264, 12.349], [2.15, 1.126, 6.267], [9.974, 0.565, 7.705], [9.91, 5.659, 6.675], [6.497, 2.114, 7.028], [3.276, 4.174, 10.249], [7.138, 0.727, 6.457], [8.037, 1.188, 11.036], [8.919, 4.444, 7.146], [8.658, 4.427, 8.765], [4.135, 9.626, 8.97], [7.364, 4.06, 9.678], [5.334, 9.097, 9.852], [3.746, 2.589, 14.99], [6.092, 4.233, 8.643], [9.07, 8.969, 15.396], [2.488, 2.455, 7.163], [8.942, 10.105, 8.523], [6.124, 3.7, 7.099], [1.508, 7.546, 6.385], [8.492, 1.073, 5.612], [7.201, 5.166, 10.84], [9.007, 0.257, 9.999], [8.231, 6.314, 13.009], [3.309, 4.565, 8.629], [6.03, 0.002, 5.511], [0.724, 1.404, 5.534], [4.691, 3.807, 11.037], [3.683, 3.522, 21.481], [5.433, 4.639, 21.763], [0.186, 6.049, 21.281], [5.426, 6.01, 23.232], [2.089, 7.341, 18.852], [7.331, 0.851, 19.122], [6.982, 6.212, 19.126], [7.186, 2.056, 22.872], [7.184, 0.799, 21.29], [8.829, 2.238, 19.105], [1.932, 0.76, 23.244], [5.389, 3.417, 17.945], [7.18, 8.773, 21.473], [5.481, 10.038, 19.685], [1.859, 10.136, 19.657], [9.167, 1.745, 15.296], [0.57, 1.426, 15.932], [3.682, 0.806, 19.181], [0.342, 6.269, 18.944], [2.045, 3.505, 17.975], [3.671, 6.05, 21.281], [7.102, 2.336, 15.053], [8.937, 4.638, 21.766], [8.93, 6.012, 23.233], [1.917, 2.138, 19.428], [5.383, 4.806, 19.671], [8.938, 0.76, 23.242], [5.434, 0.76, 23.246], [5.431, 9.89, 21.773], [3.576, 6.052, 19.212], [3.68, 0.798, 21.289], [3.738, 9.833, 17.81], [0.186, 3.523, 21.483], [3.677, 7.301, 22.866], [1.934, 4.64, 21.769], [0.146, 0.987, 19.168], [0.185, 0.8, 21.285], [0.179, 8.774, 21.476], [5.437, 3.203, 23.292], [1.926, 8.453, 23.296], [7.321, 7.989, 18.641], [5.024, 7.036, 18.376], [3.724, 2.22, 17.728], [3.684, 2.053, 22.872], [8.911, 5.38, 19.308], [0.513, 4.988, 17.515], [9.827, 9.015, 12.677], [1.936, 3.202, 23.299], [5.431, 8.45, 23.294], [5.833, 8.135, 15.991], [5.08, 3.32, 15.656], [7.178, 7.303, 22.862], [0.265, 2.526, 17.575], [7.176, 6.049, 21.277], [5.565, 8.908, 17.906], [8.931, 9.891, 21.769], [0.185, 2.052, 22.873], [0.643, 10.54, 17.323], [6.754, 5.053, 17.451], [9.287, 10.492, 13.86], [7.187, 3.524, 21.478], [8.927, 8.453, 23.293], [6.905, 10.366, 17.401], [1.888, 4.838, 19.624], [1.929, 9.891, 21.769], [3.679, 8.774, 21.482], [5.632, 2.041, 19.34], [3.734, 4.737, 17.673], [1.93, 6.011, 23.243], [8.934, 3.203, 23.299], [9.022, 10.237, 19.649], [0.179, 7.305, 22.866], [7.05, 2.48, 17.032], [6.773, 0.34, 11.35], [0.762, 0.295, 14.3], [8.891, 3.884, 17.528], [2.256, 2.68, 15.715], [5.795, 0.478, 12.956], [5.188, 6.007, 15.708], [2.687, 8.833, 15.337], [0.617, 7.386, 14.886], [2.876, 10.11, 13.567], [10.574, 10.08, 11.2], [1.899, 9.085, 17.906], [10.334, 7.656, 17.46], [4.183, 1.05, 14.632], [7.217, 0.347, 14.362], [0.287, 6.957, 12.547], [7.216, 9.431, 15.729], [4.754, 5.778, 13.42]]}, "notes_on_the_results": {"known_limit": "Where our DFT code holds a lanthanide's 4f shell in the core, it uses pslibrary's PAW files with an added f projector. That projector was set by agreement with VASP, so a repeat in VASP isn't wholly independent. "}, "run_times": ["melt and quench of 2 cells with the learned potential PET-MAD, 64 runs (162 atoms): 2,073 to 5,385 s each on 4 vCPUs (AMD EPYC, Intel Xeon).", "r²SCAN relaxation in our DFT code, 128 runs (162 atoms): 126 to 837 s each on 16 vCPUs (AMD EPYC, Intel Xeon).", "HSE06 single point in our DFT code, 4 runs (162 atoms): 454 to 574 s each on 16 vCPUs (AMD EPYC)."]}